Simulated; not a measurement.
{"formula": "CsPrS2", "space_group": "P6_3/mmc", "property": "electronic permittivity and Born charges", "method": {"name": "HSE06 perturbation theory, with the ions held, on the structure from r²SCAN+rVV10", "program": "our DFT code", "known_error": "In our tests of HSE06 on 19 crystals without moments, the electronic permittivity was typically 2% from the measured one, and at worst 35% too low, but no tested crystal had 4f in the core."}, "notes": ["The indices and the reflectance, at normal incidence, hold well below the gap and above the vibrations, and the polarisability is by Clausius and Mossotti's relation. A single permittivity is a mean over directions, and the single index and the reflectance follow from the mean electronic permittivity. The principal indices are listed lowest first, and the birefringence is their spread.", "Tensors have x along a and y in the plane of a and b, and a Born tensor is that of the atom at its site's listed position, with a row for each direction of the field.", "The structure's stability wasn't tested in HSE06.", "The remaining notes are on the crystal's structure and ground state.", "Pr is calculated as trivalent, with its 4f electrons held in the core, so their moment and levels are left out. Its PAW file is pslibrary's, regenerated with an added f projector that was set by agreement with VASP.", "The gap in r²SCAN+rVV10 is usually too narrow, but the 4f levels that are left out, above all Pr's and Tb's, can really lie inside a wide gap, and make the real one narrower still."], "structure": {"cell": {"a": 4.24, "c": 16.103}, "sites": [["Cs", "2c", "1/3", "2/3", 0.25], ["Pr", "2a", 0, 0, 0], ["S", "4f", "1/3", "2/3", 0.5953]], "relaxed_in": "r²SCAN+rVV10", "starting_structure": "a calculated one from the Materials Project"}, "values": {"electronic_permittivity": 4.5, "refractive_index": 2.12, "principal_refractive_indices": [2.025, 2.168, 2.168], "birefringence": 0.144, "reflectance_below_the_gap": 0.129, "electronic_polarisability_Å3_per_formula_unit": 16.1, "electronic_permittivity_tensor": [[4.7, 0, 0], [0, 4.7, 0], [0, 0, 4.1]], "born_charges_e": [{"site": "Cs", "mean": 1.38, "tensor": [[1.05, 0, 0], [0, 1.05, 0], [0, 0, 2.03]]}, {"site": "Pr", "mean": 3.69, "tensor": [[4.42, 0, 0], [0, 4.42, 0], [0, 0, 2.22]]}, {"site": "S", "mean": -2.53, "tensor": [[-2.74, 0, 0], [0, -2.74, 0], [0, 0, -2.12]]}]}, "ground_state": {"method": "r²SCAN+rVV10", "program": "our DFT code", "energy_above_hull_meV_per_atom": 0, "magnetic_order_without_4f_moments": "none"}, "run_times": {"this_property": ["Our DFT code, HSE06 single point (8 atoms, 50 k-points): 37 s on 16 vCPUs (Intel Xeon).", "Our DFT code, HSE06 DFPT permittivity and Born charges with their ground state (8 atoms, 50 k-points, 72-point k-mesh for the field's response in a reduced basis, 200-point k-mesh for the sum of the electric susceptibility, 9-point k-mesh for the exact exchange in that response): 11 min on 32 vCPUs (Intel Xeon).", "Together these used 6.0 vCPU-hours."]}}